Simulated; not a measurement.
{"step": "cyclo[CH(SiI)CHCHCHCH]* → cyclo[CH(Si)CHCHCHCH]* + I*", "face": "NbSi₂(10-12)", "about": "Part of a network of reactions for the thermal atomic layer deposition of NbSi2 on itself. The slab was cut from the crystal at rev-vdW-DF2's lattice (a = 4.810, c = 6.607 Å), and is 7.6 Å thick, with its lowest 52% of atoms held and Si outermost. In rev-vdW-DF2 it had the lowest surface energy, by only 1 to 3%, of 24 endings of 6 low-index faces that aren't polar, each in its smallest cell, at chemical potentials midway between those of the film's equilibria with its two neighbouring solids. In rev-vdW-DF2's tests of this slab with Cl, CO and an adatom, a finer k-mesh than the energies' moved an energy of adsorption by up to 0.006 eV (0.5%), a wider cell (where the site was the same) by 0.01 eV (1.0%), and more held layers by 0.03 eV (2.5%), where the percentages are of those energies' mean size.", "method": "Plane-wave PAW DFT in our DFT code. rev-vdW-DF2 made the structures and vibrations, from starts that learned potentials proposed, and r²SCAN+rVV10, optB88-vdW and RPBE are single points on those structures. optB88-vdW is close kin to rev-vdW-DF2, so their agreement shows little, and RPBE has no dispersion, so it binds large fragments too weakly. A star marks what is adsorbed. Each fragment is alone in its cell on a clean face, where a film that grows is crowded and rough. Energies are electronic, with no zero-point energy unless they say so. The slab is Nb27Si60, with its lowest 45 atoms held, in a cell of 1.53 nm² by 25 Å, with a dipole correction. Its k-mesh is 2×2 shifted for structures and 3×3 shifted for energies, which are extrapolated from a Gaussian smearing of 0.2 eV. Each energy had a search for lower electronic states. rev-vdW-DF2's also tested for a magnet, and the other methods have spin only where it found one. Wavenumbers are with the slab held still, so by the reduced mass the stretch of a bond to one of its atoms is too low, by up to about half where that atom is much the lighter. Reactants and products are each at their lowest found, and apart, from runs that aren't among those timed here. Atoms count as bonded within 1.22 times the sum of their covalent radii plus 0.1 Å, and hollows of different stacking aren't told apart.", "search": "The learned potential PET-MAD began 18 scans and 40 guesses with the bonds half made, and refined the lowest, which it also tried at 24 other places. Another learned potential climbed from 32 copies of the lowest tops. DFT tried 4 of the lowest paths, and a lower one may exist. Moves between sites and conformers are taken to be faster than the step. One calculator jumped between all these structures, which is the likely cause of any warning on its trajectory's energy.", "known_errors": ["Against 15 barriers of small molecules on Ru, Rh, Ir and NiAl, derived from measurements (three are those of functionals that match molecular beams, one of them RPBE), the mean absolute error was 0.41 eV (46% of the mean size) in rev-vdW-DF2, 0.50 (55%) in r²SCAN+rVV10, 0.35 (39%) in optB88-vdW and 0.16 (18%) in RPBE. On average rev-vdW-DF2 put the 7 from the gas 0.56 eV (77%) too low, the 5 splittings on the surface 0.29 eV (31%) too low and the 3 recombinations 0.28 eV (22%) too high. In rev-vdW-DF2, 29 differences between them of over 0.2 eV (0.87 on average) were 58% off, and 86% had the right sign. So rev-vdW-DF2 missed our pass mark (0.2 eV and 25%, with differences under 50% off and 85% right in sign). RPBE met it. Trends between faces are barely tested. No measured case had a halogen, a precursor or a large ligand, or was on Mo or a silicide.", "A random 162 steps were searched again on PET-MAD alone, about three times as hard and from another seed. In rev-vdW-DF2 its top was over 0.1 eV lower (about 14% of a typical barrier) in 24, and that much higher in 11. Only 10 of the lower ones were converged saddles that lead to the products, and those were at most 0.5 eV lower.", "As a test of the program alone, VASP made r²SCAN+rVV10 single points on the same structures for 1099 steps of smaller fragments without spin. Its barriers differed from our DFT code's by a mean 0.004 eV (0.6% of their mean size), and by at most 0.03."], "outcome": "The top is a saddle that was converged on DFT's forces, with a negative curvature along its mode. DFT relaxations from its two sides gave the structures before and after it. Those could stop at 0.05 eV/Å, so either may be a shelf and no true minimum.", "top_above_the_reactants_eV": {"rev-vdW-DF2": 0.47, "r²SCAN+rVV10": 0.53, "optB88-vdW": 0.37, "RPBE": 0.19, "range": "0.34 eV, 87% of their mean size (0.16 eV without RPBE)"}, "reaction_energy_eV": {"rev-vdW-DF2": -0.79, "r²SCAN+rVV10": -0.83, "optB88-vdW": -0.74, "RPBE": -0.81, "range": "0.09 eV, 11% of their mean size (0.09 eV without RPBE)", "signs": "agree"}, "rates": {"about": "By transition-state theory, at kT/h over the highest in free energy of the top and the two sides, with no tunnelling, diffusion or count of equivalent paths. Where two fragments meet, a constant is per site, and is to be multiplied by both coverages. The adsorbate's atoms vibrate harmonically on a rigid slab, with imaginary modes and those under 50 cm⁻¹ raised to that, which understates the entropy of what is loosely bound.", "°C": [200, 300, 400], "forward": {"rev-vdW-DF2_zero_point_change_to_the_top_eV": -0.01, "rev-vdW-DF2_prefactor_over_the_top_at_300_°C_per_s": "2.9e+14", "log10_rate_constant_per_s": {"rev-vdW-DF2": [9.5, 10.5, 11.1], "r²SCAN+rVV10": [8.9, 10.0, 10.7], "optB88-vdW": [10.6, 11.3, 11.9], "RPBE": [12.5, 12.9, 13.1], "range": [3.6, 2.9, 2.4], "range_without_RPBE": [1.7, 1.3, 1.2]}}, "backward": {"rev-vdW-DF2_zero_point_change_to_the_top_eV": -0.01, "rev-vdW-DF2_prefactor_over_the_top_at_300_°C_per_s": "3.5e+14", "log10_rate_constant_per_s": {"rev-vdW-DF2": [1.1, 3.5, 5.2], "r²SCAN+rVV10": [0.1, 2.7, 4.5], "optB88-vdW": [2.7, 4.9, 6.4], "RPBE": [4.0, 5.9, 7.2], "range": [3.9, 3.2, 2.7], "range_without_RPBE": [2.6, 2.2, 1.9]}}}, "in_rev-vdW-DF2": {"apart": {"cyclo[CH(SiI)CHCHCHCH]*": "I to 1 Si; Si to 2 Nb and 2 Si; C to 1 Si (×2); C to 1 Nb (×2)", "I*": "I to 1 Nb and 1 Si", "cyclo[CH(Si)CHCHCHCH]*": "Si to 2 Nb and 3 Si; C to 1 Si (×2)"}, "along_the_path": {"before": {"eV_against_the_top_on_the_structures_mesh": -0.03, "parting_I1–Si2_Å": 2.69, "bonded": "I to 1 Nb; Si to 1 Nb and 1 Si"}, "top": {"eV_against_the_top_on_the_structures_mesh": 0.0, "parting_I1–Si2_Å": 3.04, "bonded": "I to 1 Nb and 1 Si; Si to 1 Nb and 2 Si"}, "after": {"eV_against_the_top_on_the_structures_mesh": -0.87, "parting_I1–Si2_Å": 5.64, "bonded": "I to 1 Nb and 1 Si; Si to 2 Nb and 2 Si"}}, "at_the_top": {"bonds_to_the_slab_Å": {"I1–Si(s)": [2.87], "I1–Nb(s)": [2.99], "Si2–Si(s)": [2.41, 2.87], "Si2–Nb(s)": [2.47]}, "own_bonds_Å": {"I1–Si2": 3.04, "Si2–C3": 1.94, "C3–C5": 1.49, "C5–C7": 1.37, "C7–C9": 1.44, "C3–C11": 1.48, "C9–C11": 1.38}, "bader_charge_e": -0.29, "bader_charges_e": {"I1": -0.39, "Si2": 0.64, "C3": -0.59, "C5": -0.08, "C7": -0.03, "C9": -0.03, "C11": -0.08}, "work_function_eV": {"clean": 4.98, "with_it": 4.49}, "d_band_centre_of_the_bonded_atoms_when_clean_eV": 0.62, "largest_move_of_a_slab_atom_Å": 0.16, "wavenumbers_cm-1": "62i 33 42 51 62 89 95 106 170 186 214 452 559 688 717 747 805 807 876 891 911 949 972 1031 1072 1097 1206 1273 1375 1400 1509 3037 3107 3117 3135 3140", "structure_Å": "I1 0.00 0.00 2.07; Si2 0.07 2.92 1.22; C3 -0.07 3.67 3.01; H4 0.54 3.06 3.69; C5 -1.55 3.65 3.12; H6 -2.15 2.75 3.28; C7 -2.02 4.92 2.92; H8 -3.07 5.22 2.88; C9 -0.90 5.81 2.74; H10 -0.98 6.88 2.56; C11 0.27 5.09 2.80; H12 1.28 5.47 2.73; Nb(s) 1.07 -0.13 -0.72; Si(s) -1.26 -1.37 -0.11; Nb(s) -0.35 2.80 -1.21; Si(s) 0.50 5.24 -0.41; Si(s) 2.08 2.26 0.06"}}, "run_times": ["a search for a fragment's poses with the learned potential PET-MAD (99 atoms): 893 s on 16 vCPUs (AMD EPYC).", "a search for a step's saddles with the learned potential PET-MAD (99 atoms): 1,746 s on 16 vCPUs (Intel Xeon).", "rev-vdW-DF2 search for a saddle and its ends in our DFT code, with the learned potential PET-MAD choosing the steps, 2 runs (99 atoms): 656 to 1,658 s each on 16 vCPUs (AMD EPYC).", "rev-vdW-DF2 relaxation of a slab in our DFT code (87 atoms): 33 s on 16 vCPUs (AMD EPYC).", "rev-vdW-DF2 single point on a slab in our DFT code, with a search for lower electronic states, 3 runs (87 to 99 atoms): 16 to 342 s each on 16 vCPUs (AMD EPYC, Intel Xeon).", "r²SCAN+rVV10 single point on a slab in our DFT code, with a search for lower electronic states, 2 runs (87 to 99 atoms): 89 to 149 s each on 16 vCPUs (AMD EPYC).", "optB88-vdW single point on a slab in our DFT code, with a search for lower electronic states, 2 runs (87 to 99 atoms): 48 to 55 s each on 16 vCPUs (AMD EPYC).", "RPBE single point on a slab in our DFT code, with a search for lower electronic states, 2 runs (87 to 99 atoms): 24 to 40 s each on 16 vCPUs (AMD EPYC).", "searches for saddles and their ends with a learned potential, and not DFT (99 atoms): 22 s on one shared H100.", "rev-vdW-DF2 force constants of an adsorbate by finite differences in our DFT code, 2 runs (99 atoms): 1,420 to 1,876 s each on 16 vCPUs (Intel Xeon)."]}